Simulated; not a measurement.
{"formula": "YRuSb", "space_group": "Pnma", "property": "electric field gradients and quadrupole couplings", "method": {"name": "r²SCAN", "program": "dft", "known_error": "In our tests on 74 crystals, 83 quadrupole couplings of various elements lay typically 10% from the measured ones, and within 25% four times in five, though small ones can be far off."}, "notes": ["The gradients are for atoms at rest. Vzz is the tensor's principal value of largest size. A coupling is the size of eQVzz/h, for the isotope's tabulated quadrupole moment Q (Stone, IAEA, INDC(NDS)-0833, 2021).", "Spin–orbit coupling is left out, which can move the gradients at and beside Sb. In our tests it moved some heavy elements' by next to nothing, and Bi's in Bi₂Se₃ by over half."], "caution": "Some of these results are doubtful; see the notes after them.", "values": {"sites": {"Y": {"Vzz_1e21_V_per_m2": -5.31, "asymmetry": 0.48}, "Ru": {"Vzz_1e21_V_per_m2": 7.37, "asymmetry": 0.84, "isotope": "101Ru", "quadrupole_coupling_size_MHz": 81.9, "highest_NQR_line_MHz": 22.3}, "Sb": {"Vzz_1e21_V_per_m2": 5.57, "asymmetry": 0.27, "Vzz_axis": "at 65° to its shortest bond (to Ru)", "isotope": "121Sb", "quadrupole_coupling_size_MHz": 73.2, "highest_NQR_line_MHz": 21.6}}}, "structure": {"cell": {"a": 7.212, "b": 4.569, "c": 7.689}, "sites": [["Y", "4c", 0.0083, 0.25, 0.2021], ["Ru", "4c", 0.3487, 0.25, 0.9403], ["Sb", "4c", 0.214, 0.25, 0.6089]], "relaxed_in": "r²SCAN", "starting_structure": "a calculated one from the Alexandria database"}, "ground_state": {"method": "r²SCAN", "program": "dft", "energy_above_hull_meV_per_atom": 117, "magnetic_order": "none"}, "notes_on_the_results": {"notes": ["By Löwdin's projections, Sb's p orbital along the axis of Vzz holds 1.18 electrons, and the two across it 1.19 each on average. These counts move charge from anions to cations, so they compare only between sites with like neighbours, and to about 0.03 electron. In our tests an imbalance of under 0.2 electron followed the gradient poorly.", "At Y and Ru, a coarser mesh of k-points may change the gradient by up to a quarter, or by 0.04 × 10²¹ V/m² where it is small.", "Where the asymmetry is near 1, Vzz's sign and axis say little."]}, "run_times": {"this_property": ["r²SCAN single point with electric field gradients, 2 runs (12 atoms): 9 s (350 k-points) and 16 s (720 k-points) on 16 vCPUs (AMD EPYC).", "r²SCAN single point (12 atoms, 350 k-points): 19 s on 16 vCPUs (AMD EPYC).", "Together these used 12 vCPU-minutes."]}}